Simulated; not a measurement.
{"formula": "SrPtRuO6", "space_group": "P312", "property": "plasma frequency and Fermi velocity", "method": {"name": "r²SCAN", "program": "The DFT code and BoltzTraP2 26.3.1", "known_error": "In our tests on 28 metals, its plasma frequencies missed the measured ones by 13% in the median and were mostly too high, most of all in the magnets Fe and FeSn, at 1.7 and 2.6 times the measured."}, "notes": ["BoltzTraP2 interpolated the bands from 586 irreducible k-points. The sums over the Fermi surface are at 300 K, without spin–orbit coupling. The plasma frequency is Drude's, unscreened. All electrons are taken to have one mean free path λ, which isn't calculated. Correlations that make electrons heavier are left out.", "These are the figures of the magnetic order that is given, and can change much with that order.", "The remaining notes are on the crystal's structure and ground state.", "Without a U, r²SCAN can turn an insulating oxide or halide with moments into a metal.", "The magnetic orders were compared without spin–orbit coupling, which is strong on Ru, and can change which is lowest.", "r²SCAN can give a metal moments that are too large, or that the real one lacks, and can choose the wrong order."], "caution": "The crystal's structure or ground state is in some doubt; see the notes after the results.", "values": {"plasma_frequency_eV": 1.23, "rms_fermi_velocity_1e5_m_per_s": 1.31, "resistivity_times_mean_free_path_1e-16_ohm_m2": 45.0, "lowest_plasma_frequency_eV": 0.65, "highest_plasma_frequency_eV": 1.44, "resistivity_times_mean_free_path_along_best_axis_1e-16_ohm_m2": 34.5, "resistivity_times_mean_free_path_along_worst_axis_1e-16_ohm_m2": 115, "spin_polarisation_of_current_percent": 100}, "structure": {"cell": {"a": 5.238, "c": 5.268}, "sites": [["Sr", "1a", 0, 0, 0], ["Pt", "1d", "1/3", "2/3", 0.5], ["Ru", "1f", "2/3", "1/3", 0.5], ["O", "6l", 0.381, 0.0072, 0.2985]], "relaxed_in": "r²SCAN", "starting_structure": "a calculated one from the Alexandria database"}, "ground_state": {"method": "r²SCAN", "program": "dft", "energy_above_hull_meV_per_atom": 34, "magnetic_order": "ferromagnetic"}, "notes_on_the_results": {"notes": ["The plasma frequency is 1.44 eV in the ab plane and 0.65 along c, with a root mean square of 1.23.", "The resistivity times λ is 34.5 × 10⁻¹⁶ Ω m² in the ab plane and 115 along c, with a harmonic mean of 45.0.", "The mean plasma frequency is 1.23 eV for the majority spin and 0.01 eV for the minority spin, which add in squares. In these sums the two spins have 0.47 and 0.00 states per eV and atom. With one relaxation time, the current's spin polarisation is 100%, in favour of the majority spin.", "The remaining notes are on the crystal's structure and ground state.", "The Ru ions lie on a symmetry axis and, by a rough count from the net moment, may have their d level partly filled. Uniform strains that split it led to no clearly lower state, but no run started from a Jahn–Teller distortion that alternates from ion to ion. So r²SCAN could have missed a gap that needs such a distortion, or an order of the orbitals or charges."]}, "run_times": {"this_property": ["r²SCAN single point with band energies, 5 runs (9 atoms, 1,536 k-points, spin-polarised): from 16 s (bands at 88 k-points) to 48 s (bands at 586 k-points) on 16 vCPUs (AMD EPYC), summing to 3.0 min.", "BoltzTraP2, band interpolation and Boltzmann transport, 3 runs (9 atoms, 5 bands): from 3 s (88 irreducible k-points) to 5 s (586 irreducible k-points) on 4 vCPUs (AMD EPYC), summing to 11 s.", "Together these used 49 vCPU-minutes."]}}